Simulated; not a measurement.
{"formula": "SrAgP", "space_group": "P6_3/mmc", "property": "point defect", "of": {"defect": "Fe on Ag's site"}, "method": {"name": "r²SCAN supercell at one k-point, searched from several starting structures in PBEsol, corrected for its size, and set against HSE06's band edges", "program": "VASP 6.6.1, with our DFT code for the band edges and the permittivity, and pydefect 0.10.1 for the correction", "known_error": "Twenty-nine levels of Ti to Cu, nearly all in tetrahedral semiconductors, were 0.2 eV from measured ones on average, but both in gaps of over 3.5 eV were 0.8 too high; formation energies were 0.5 eV off for Schottky and Frenkel pairs, nearly all in halides, and a like calculation of neutral oxygen vacancies was 0.8 eV off."}, "notes": ["Charges from +3 to −3 were calculated, in a supercell of 48 atoms whose images lie 11.3 Å apart. There, at one mean-value k-point, away from Γ, VASP relaxed 36 defect structures with PBEsol, and then, with r²SCAN, the best at each charge that the defect held. A relaxation stops, often at its first step in the second functional, once it is predicted to gain under 4 meV more in the first or 8 meV in the second, and that gain is counted. One that runs out of steps may have up to 50 meV left. The size correction (after Kumagai and Oba) uses a static permittivity of 20 to 24 by axis.", "Where Fe has a partly filled d or f shell, its levels are less sure, since r²SCAN misplaces such a shell."], "caution": "Some of these results are doubtful; see the notes after them.", "values": {"host_band_gap_eV": 0.89, "stable_charges": [1, 0], "transition_levels": [{"charges": "+1/0", "above_valence_band_eV": 0.11, "below_conduction_band_eV": 0.78}], "formation_energy_with_fermi_level_at_valence_band_top_eV": {"+1": 0.64, "0": 0.76, "-1": 1.71}, "formation_energy_with_fermi_level_in_mid_gap_eV": 0.76, "growth_for_these_energies": {"favours_the_defect": "most", "chemical_potentials_from_elements_at_0_K_eV": {"Fe": 0.0, "Ag": -0.09}, "in_equilibrium_with": ["elemental Fe", "solid Sr₅P₄ (structure by analogy)", "solid SrFe₂P₂ from the Materials Project"]}, "unpaired_electrons": {"+1": 4, "0": 3}}, "structure": {"cell": {"a": 4.407, "c": 8.321}, "sites": [["Sr", "2a", 0, 0, 0], ["Ag", "2c", "1/3", "2/3", 0.25], ["P", "2d", "1/3", "2/3", 0.75]], "relaxed_in": "r²SCAN", "starting_structure": "a measured one from the Crystallography Open Database"}, "ground_state": {"method": "r²SCAN", "program": "our DFT code", "energy_above_hull_meV_per_atom": 0, "magnetic_order": "none"}, "notes_on_the_results": {"notes": ["Aligned by the mean electrostatic potential, HSE06's valence-band top lies 0.28 eV below r²SCAN's, and its conduction-band bottom 0.03 eV above r²SCAN's, whose gap is 0.58 eV with the supercell's settings. Unless it is said below, a deep level stays put while those edges move, so its depth changes by that edge's shift.", "No negative state was found to be stable in the gap (though the crossing (0/−1) lies only 0.06 eV inside the conduction band).", "At a charge of +1, with four unpaired electrons and 89% of the atoms' spin on one Fe, it has 3 P at 2.36 Å, where Ag had 3 P at 2.54 Å. At a charge of 0, with three unpaired electrons and 96% of the atoms' spin on one Fe, it has 3 P at 2.36 to 2.39 Å, where Ag had 3 P at 2.54 Å.", "With the Fermi level at the valence-band top, the formation energy is 4.96 eV at a charge of +3 and 4.78 eV at −3. By these runs those charges are never stable, and in a larger cell the defect may not keep them.", "The level (+1/0) lies inside r²SCAN's own valence band, and would leave the gap if it moved with that edge to HSE06's. The level (+1/0) lies so near the valence-band top that the charge +1 may not be stable. Only the nearest neighbours are listed, so longer bonds may be left out.", "The remaining notes are on the crystal's structure and ground state.", "At its size, the gap in r²SCAN is typically 20 to 40% too narrow, by our tests, and can be under half the real one."]}, "run_times": {"this_property": ["Our DFT code, r²SCAN single point (6 atoms, 75 k-points): 5 s on 4 vCPUs (AMD EPYC).", "Our DFT code, HSE06 single point with band energies (6 atoms, 144 k-points, bands at 1 k-point): 20 s on 16 vCPUs (AMD EPYC).", "Our DFT code, r²SCAN single point with band energies (6 atoms, 196 k-points, bands at 4 k-points): 8 s on 4 vCPUs (AMD EPYC).", "Our DFT code, r²SCAN DFPT Γ-point phonons, permittivity and Born charges with their ground state (6 atoms, 405 k-points, further k-points of its own for the field's response): 49 s on 16 vCPUs (AMD EPYC).", "pydefect, finite-size charge corrections, 38 runs: 2 to 3 s each on 4 vCPUs, summing to 85 s.", "Its runs, timed or not, include those on the perfect crystal, and any on an element, but not those behind its hull of competing phases."]}}